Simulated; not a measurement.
{"formula": "KTl2PaBr8", "space_group": "P2/m", "property": "spin–orbit splittings at the band edges", "method": {"name": "r²SCAN with spin–orbit coupling", "program": "dft", "known_error": "In our tests on 11 semiconductors with no atom heavier than tellurium, r²SCAN's split-off energies were typically 5% under the measured ones (in Carrier and Wei, arXiv:cond-mat/0403409), while its gaps are usually too narrow, and its spin splittings have had only one test against measurement (Sakano et al., arXiv:1205.3005)."}, "notes": ["The bands, and so the gap, were made self-consistent with spin–orbit coupling, with no atom moved.", "The crystal has an inversion, which with time reversal keeps every level twofold, so no band's spins are split.", "Coordinates of k are in the reciprocal axes of the conventional cell.", "The remaining notes are on the crystal's structure and ground state.", "Few compounds of Pa have been made, so a missing competing phase is likelier than usual.", "Where empty 5f levels set the gap, that in r²SCAN+rVV10 can be far narrower than a hybrid functional's, and we haven't tested it against measurement.", "With spin–orbit coupling a gap in r²SCAN+rVV10 is usually too narrow, so it needn't be nearer the real one than the gap without."], "caution": "The crystal's structure or ground state is in some doubt; see the notes after the results.", "values": {"r²SCAN_gap_without_the_coupling_eV": 1.07, "r²SCAN_gap_with_the_coupling_eV": 0.94, "valence_top_at": "zone-boundary point k = (0.5, 0, 0)", "conduction_bottom_at": "zone-boundary point k = (0, 0.5, 0.5)", "valence_spin_splitting_meV": 0, "valence_spin_splitting_coefficient_α_eV_Å": 0, "conduction_spin_splitting_meV": 0, "conduction_spin_splitting_coefficient_α_eV_Å": 0}, "structure": {"cell": {"a": 6.478, "b": 9.254, "c": 7.959, "beta": 87.93}, "sites": [["K", "1a", 0, 0, 0], ["Tl", "2l", 0.5, 0.2384, 0.5], ["Pa", "1b", 0, 0.5, 0], ["Br", "2m", 0.2917, 0, 0.3107], ["Br", "2n", 0.1942, 0.5, 0.2941], ["Br", "4o", 0.2601, 0.2917, 0.8778]], "relaxed_in": "r²SCAN+rVV10", "starting_structure": "a calculated one from the Alexandria database"}, "ground_state": {"method": "r²SCAN+rVV10", "program": "dft", "energy_above_hull_meV_per_atom": 63, "magnetic_order": "none"}, "notes_on_the_results": {"notes": ["Without the coupling, neither edge is a threefold level that lies clear of the other bands, so no split-off energy is given.", "The remaining notes are on the crystal's structure and ground state.", "Started from a learned potential's guess instead, DFT relaxes the crystal into another form, with space group P2/m and 37.90 Å³ per atom, which is 11 meV per atom lower, and which the energy above the hull doesn't count."]}, "run_times": {"this_property": ["r²SCAN single point, 2 runs (12 atoms): 14 s (24 k-points) and 26 s (80 k-points) on 4 vCPUs (Intel Xeon).", "r²SCAN single point with band energies, 2 runs (12 atoms, 24 k-points): 12 s (bands at 51 k-points) and 18 s (bands at 76 k-points) on 16 vCPUs (Intel Xeon).", "r²SCAN single point with band energies (12 atoms, 24 k-points, bands at 19 k-points): 20 s on 4 vCPUs (Intel Xeon).", "r²SCAN+SOC single point with band energies (12 atoms, 24 k-points, with a search for the band edges over many further k-points): 16 s on 16 vCPUs (Intel Xeon).", "Together these used 16 vCPU-minutes."]}}